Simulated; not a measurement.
{"formula": "CoSnTeO6", "space_group": "P-31c", "property": "relaxed structure and formation energy", "method": {"name": "r²SCAN+U (U = 2.3 eV on Co)", "program": "our DFT code", "known_error": "On oxides and halides with a U in our tests, it missed measured formation enthalpies by 0.03 eV per atom and volumes by 1% on average. Its competing phases and elements may have used one too. Put on one zero, their energies agreed within 0.13 meV per atom in nine of ten, but about one magnetic run in fifty ended in another state."}, "notes": ["A learned potential took the relaxation's first steps, and DFT finished it. No distortion of lower symmetry was looked for, except any that an order of spins or orbitals brings, so the crystal may be unstable against one.", "The values with spin–orbit coupling rest on a further run, with no atom moved and the spins started along c. All the others leave it out. In our tests on six compounds, our DFT code and VASP differed by 0.01 eV per atom on average in the coupling's effect on the formation energy.", "The hull is built from a list of measured and predicted phases of these elements, in the same method. Most of those were relaxed by a learned potential and then loosely by DFT, which in a few left the potential's cell as it was.", "The energies of the metals with a U, and of O₂, F₂ and Cl₂, each have a shift that is fitted to measured formation enthalpies.", "Our list of phases has no other structure of this formula, so none was compared.", "In our tests on oxides, the gap in r²SCAN with a U missed measured ones by 0.5 eV on average, and was about as often too wide as too narrow.", "r²SCAN+U can choose the wrong magnetic order, or give one to a crystal that really has none."], "caution": "Some of these results are doubtful; see the notes after them.", "values": {"formation_energy_eV_per_atom": -1.432, "energy_above_hull_meV_per_atom": 63, "band_gap_eV": 2.26, "gap_is_direct": false, "least_direct_gap_eV": 2.45, "density_g_per_cm3": 6.35, "volume_Å3_per_atom": 11.67, "magnetic_order": "antiferromagnetic", "kind_of_order_is_decided_in_this_method": true, "net_moment_μB_per_formula_unit": 0.0, "formation_energy_with_spin_orbit_eV_per_atom": -1.421, "band_gap_with_spin_orbit_eV": 2.27, "dimensions_of_bonding": 3, "is_polar": false, "nearest_neighbours_Å": {"Te–O": 1.94, "Sn–O": 2.06, "Co–O": 2.17}, "neighbours": {"Co": "6 O at 2.17 Å [CoO₆ octahedron, angles 86 to 94°]", "Sn": "6 O at 2.06 Å [SnO₆ octahedron, angles 79 to 96°]", "Te": "6 O at 1.94 Å [TeO₆ octahedron, angles 86 to 93°]", "O": "1 Te at 1.94 Å, 1 Sn at 2.06 Å and 1 Co at 2.17 Å"}, "shortest_distances_of_other_pairs_Å": {"Co–Sn": 3.75}, "lowest_mixture_of_other_formulas": [{"formula": "CoTeO4", "space_group": "P2_1/c", "share_of_atoms": 0.667, "formation_energy_eV_per_atom": -1.258, "structure_is_from": "the Materials Project"}, {"formula": "SnO2", "space_group": "P4_2/mnm", "share_of_atoms": 0.333, "formation_energy_eV_per_atom": -1.968, "structure_is_from": "the Materials Project"}], "energy_above_that_mixture_meV_per_atom": 63}, "structure": {"cell": {"a": 5.216, "c": 8.913}, "sites": [["Co", "2b", 0, 0, 0], ["Sn", "2c", "1/3", "2/3", 0.25], ["Te", "2d", "2/3", "1/3", 0.25], ["O", "12i", 0.0189, 0.3603, 0.631]], "relaxed_in": "r²SCAN+U (U = 2.3 eV on Co)", "before_relaxation": {"source": "a calculated one from the Alexandria database", "space_group": "P-31c", "cell": {"a": 5.274, "c": 9.047}, "sites": [["Co", "2b", 0, 0, 0], ["Sn", "2c", "1/3", "2/3", 0.25], ["Te", "2d", "2/3", "1/3", 0.25], ["O", "12i", 0.0188, 0.3594, 0.6306]]}}, "notes_on_the_results": {"notes": ["Through its 6 O, Co shares corners with 6 Sn and 6 Te. Through its 6 O, Sn shares edges with 3 Te, and corners with 6 Co. Through its 6 O, Te shares edges with 3 Sn, and corners with 6 Co.", "The formation energy is relative to Co's fitted energy, grey Sn, trigonal Te and O₂'s fitted energy.", "Occupations of the d shells' natural orbitals, out of 1 for each spin, with U = 2.3 eV on Co: Co, majority 1.00 × 3, 0.99 × 2 and minority 0.99 × 2, 0.09 × 2, 0.03.", "The electrons with a U may settle in several states, and this is the lowest that a search found in this cell.", "The band gap is indirect, from M to Γ. The least direct gap lies at Γ."]}, "run_times": {"relaxation_and_ground_state": ["The learned potential PET-OMat, first guess at the structure, which DFT may not use (18 atoms): 12 s on 4 vCPUs (AMD EPYC).", "Our DFT code, r²SCAN+U single point, 10 runs (18 atoms): from 7 s (48 k-points, light settings) to 17 s (96 k-points, spin-polarised, light settings) on 4 vCPUs (AMD EPYC), summing to 2.0 min.", "Our DFT code, r²SCAN+U single point, 7 runs (spin-polarised): from 10 s (36 atoms, 24 k-points, light settings) to 31 s (72 atoms, 24 k-points, light settings) on 16 vCPUs (AMD EPYC), summing to 2.1 min.", "Our DFT code, r²SCAN+U search for the lowest filling of the orbitals, 2 runs (18 atoms, 18 k-points, spin-polarised, light settings): 8 to 51 s each on 4 vCPUs (AMD EPYC).", "Our DFT code, r²SCAN+U relaxation (18 atoms, 48 k-points, spin-polarised, 6 steps): 14 s on 16 vCPUs (AMD EPYC).", "Our DFT code, r²SCAN+U single point with band energies, 2 runs (18 atoms, 245 k-points, spin-polarised): 14 s (bands at 14 k-points) and 23 s (bands at 73 k-points) on 16 vCPUs (AMD EPYC).", "Our DFT code, r²SCAN+U single point with band energies (18 atoms, 48 k-points, bands at 10 k-points, spin-polarised): 16 s on 4 vCPUs (AMD EPYC).", "Our DFT code, r²SCAN+U+SOC single point with band energies (18 atoms, 48 k-points, bands at 10 k-points): 91 s on 16 vCPUs (AMD EPYC).", "Together these used 85 vCPU-minutes."]}}